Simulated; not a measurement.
{"formula": "ZnSn4Sb5", "space_group": "R3m", "property": "orbital make-up of the electronic states", "method": {"name": "r²SCAN+rVV10, with Löwdin's projections of the states", "program": "our DFT code", "known_error": "In our tests on 61 crystals, our DFT code and VASP agreed within 0.05 eV on a centre and 1 point on a share nine times in ten, but another choice of orbitals often changes a share by 10 to 60% of itself, and typically moves a centre by 0.1 eV, or by 0.3 for an early metal's d and 0.7 for a metal's p."}, "notes": ["Our DFT code projects the states on free atoms' orbitals, made orthogonal by Löwdin's method, and our own script averages over energy, so counts and shares are approximate.", "A shell's centre is the mean energy of the middle 80% of its filled states, over all its element's atoms, and its marks are the means around their 10% and 90% points. Its count includes its share of the bonds, so a formally empty shell has one too.", "In our tests against measurement (in arXiv:1505.05245 and arXiv:2007.11150), r²SCAN put the d states of Zn and Cd 1.6 to 3.2 eV too high.", "Energies are from the Fermi level, and states are counted down to −17 eV. A shell may have gaps between its marks, so its centre is a mean and needn't be a level. Weight in a distant band can pull a mark far out, and the centre too.", "Densities of states are of both spins, and are converged to about 5%, except beside narrow peaks and in dips. Those at the Fermi level are averaged over about 0.1 eV, so beside a steep edge they take in its tail.", "The rest of the states lies in shells that aren't named, such as most elements' outer s, or in no orbital, as between the atoms. Most metals' empty p shells aren't projected on, so their neighbours' counts and shares take in part of that weight.", "These states are calculated without spin–orbit coupling, which would split Sb 5p and Sn 5p."], "structure": {"cell": {"a": 4.397, "c": 62.54}, "sites": [["Zn", "3a", 0, 0, 0], ["Sn", "3a", 0, 0, 0.2004], ["Sn", "3a", 0, 0, 0.3853], ["Sn", "3a", 0, 0, 0.6019], ["Sn", "3a", 0, 0, 0.7919], ["Sb", "3a", 0, 0, 0.1467], ["Sb", "3a", 0, 0, 0.3406], ["Sb", "3a", 0, 0, 0.5562], ["Sb", "3a", 0, 0, 0.7397], ["Sb", "3a", 0, 0, 0.9561]], "relaxed_in": "r²SCAN+rVV10", "starting_structure": "a calculated one from the Alexandria database"}, "values": {"filled_shells": {"Zn 3d": {"electrons_per_atom": 10.0, "centre_eV": -7.41, "lower_mark_eV": -7.6, "upper_mark_eV": -7.1}, "Sn 5s": {"electrons_per_atom": 1.6, "centre_eV": -7.51, "lower_mark_eV": -10.9, "upper_mark_eV": -3.0}, "Sn 5p": {"electrons_per_atom": 2.4, "centre_eV": -3.49, "lower_mark_eV": null, "upper_mark_eV": -1.1}, "Sb 5s": {"electrons_per_atom": 1.7, "centre_eV": -9.54, "lower_mark_eV": -11.1, "upper_mark_eV": -4.7}, "Sb 5p": {"electrons_per_atom": 3.5, "centre_eV": -2.98, "lower_mark_eV": -6.7, "upper_mark_eV": -0.9}}, "states_at_the_fermi_level_per_eV_per_atom": 0.26, "mean_states_per_eV_per_atom_in_ranges_from_the_fermi_level": {"−1.5 to 0 eV": 0.35, "−0.3 to 0 eV": 0.33, "0 to 0.3 eV": 0.25, "0 to 1.5 eV": 0.39}, "shares_at_the_fermi_level_percent": {"Sb 5p": 46, "Sn 5p": 27, "Sn 5s": 16, "Sb 5s": 8, "the rest": 4}, "states_at_the_fermi_level_per_eV_per_atom_of_its_element": {"Zn 3d": 0.009, "Sn 5s": 0.1, "Sn 5p": 0.18, "Sb 5s": 0.04, "Sb 5p": 0.24}}, "ground_state": {"method": "r²SCAN+rVV10", "program": "our DFT code", "energy_above_hull_meV_per_atom": 129, "magnetic_order": "none"}, "notes_on_the_results": {"notes": ["Part of Sn 5p lies far down, among the s bands, which pull its lower mark down to −9.4 eV, so that isn't given as a value.", "Within 1.5 eV of the Fermi level the density of states, per eV and atom and averaged over about 0.1 eV, is highest (0.58) at +1.15 eV. Within 1.5 eV of the Fermi level it is lowest (0.19) at −0.45 eV."]}, "run_times": {"this_property": ["Our DFT code, r²SCAN+rVV10 single point with density of states (10 atoms, 9×9×9 k-mesh, 17×17×17 k-mesh for the density of states): 3.0 min on 16 vCPUs (Intel Xeon)."]}}